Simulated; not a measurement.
{"formula": "Sr3N2", "space_group": "Ia-3", "property": "orbital make-up of the electronic states", "method": {"name": "r²SCAN, with Löwdin's projections of the states", "program": "our DFT code", "known_error": "In our tests on 61 crystals, our DFT code and VASP agreed within 0.05 eV on a centre and 1 point on a share nine times in ten, but another choice of orbitals often changes a share by 10 to 60% of itself, and typically moves a centre by 0.1 eV, or by 0.3 for an early metal's d and 0.7 for a metal's p."}, "notes": ["Our DFT code projects the states on free atoms' orbitals, made orthogonal by Löwdin's method, and our own script averages over energy, so counts and shares are approximate.", "A shell's centre is the mean energy of the middle 80% of its filled states, over all its element's atoms, and its marks are the means around their 10% and 90% points. Its count includes its share of the bonds, so a formally empty shell has one too.", "What a shell has below the lowest energy that is counted, as in the 2s bands of N, O and F, is left out, so its count can be short.", "Energies are from the valence-band top, and states are counted down to −12 eV. A shell may have gaps between its marks, so its centre is a mean and needn't be a level. Weight in a distant band can pull a mark far out, and the centre too.", "The shares of the highest filled and the lowest empty state are means over any states that are degenerate with them. Those within 0.3 eV can differ, since a flatter band nearby can outweigh that state.", "The empty d shell of Sr is projected on for the shares, and not for the counts.", "The d shell of Sr is wide enough to take in part of the neighbours' states, so its weight in the filled states can be too high."], "caution": "Some of these results are doubtful; see the notes after them.", "values": {"filled_shells": {"N 2p": {"electrons_per_atom": 4.8, "centre_eV": -0.61, "lower_mark_eV": -1.4, "upper_mark_eV": -0.1}}, "shares_within_0.3_eV_of_the_valence_band_top_percent": {"N 2p": 80, "Sr 4d": 15, "the rest": 6}, "shares_within_0.3_eV_of_the_conduction_band_bottom_percent": {"Sr 4d": 15, "N 2p": 7, "the rest": 78}, "shares_of_the_highest_filled_state_percent": {"N 2p": 84, "Sr 4d": 11, "the rest": 5}, "shares_of_the_lowest_empty_state_percent": {"Sr 4d": 14, "N 2p": 1, "the rest": 86}}, "structure": {"cell": {"a": 12.257}, "sites": [["Sr", "48e", 0.095, 0.1395, 0.6331], ["N", "8a", 0, 0, 0], ["N", "24d", 0.2933, 0, 0.25]], "relaxed_in": "r²SCAN", "starting_structure": "a calculated one from the Materials Project"}, "ground_state": {"method": "r²SCAN", "program": "our DFT code", "energy_above_hull_meV_per_atom": 20, "magnetic_order": "none"}, "notes_on_the_results": {"notes": ["The rest of the states lies in shells that aren't named, such as most elements' outer s, or in no orbital, as between the atoms. At the conduction-band bottom it is so large that the named shells are a poor description. Most metals' empty p shells aren't projected on, so their neighbours' counts and shares take in part of that weight.", "The remaining notes are on the crystal's structure and ground state.", "At its size, the gap in r²SCAN is typically 20 to 40% too narrow, by our tests, and can be under half the real one."]}, "run_times": {"this_property": ["Our DFT code, r²SCAN single point with density of states, 2 runs (40 atoms, 4×4×4 k-mesh, 7×7×7 k-mesh for the density of states): 79 to 88 s each on 16 vCPUs (AMD EPYC).", "Of these, the runs added for the analysis of the shells (methods run: r²SCAN) used 23 vCPU-minutes.", "Of these, the runs added for the analysis of the band edges (methods run: r²SCAN) used 21 vCPU-minutes.", "A calculation may also rest on runs that weren't added for it."]}}